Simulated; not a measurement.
{"formula": "Cu2ZnSnSe4", "space_group": "I-42m", "property": "the electronic and static permittivities, Born charges and optical vibrations at Γ", "method": {"name": "the dielectric response, starting from the crystal as relaxed in HSEsol", "program": "our DFT code", "as_run": ["Our DFT code calculated the response to a field and the vibrations at Γ by perturbation theory in HSEsol, for the relaxed crystal. The force constants come from a coarser k-mesh than usual, on which soft polar vibrations come out too soft."], "in_general": "Perturbation theory gives the electronic permittivity and, except in most magnets, the Born charges. Where it can't take the ground state's functional, another stands in. Harmonic vibrations give the ions' part. Against measurements, r²SCAN's electronic permittivity was typically 5% off (HSE06's 2%), at worst 31% high or 66% low, and the top frequency 3%. Across 120 crystals, r²SCAN's static permittivity was typically 4% off below 20, and 21% above. Our DFT code gives the electrons' response and force constants. A repeat uses VASP. Our own scripts take slopes where runs give only forces or Berry phases, impose symmetry and sum rules, find the modes, and apply Gonze and Lee's formulas."}, "caution": "Some of these results are doubtful; see the notes after them.", "structure": {"cell": {"a": 5.644, "c": 11.346}, "sites": [["Cu", "4d", 0, 0.5, 0.25], ["Zn", "2a", 0, 0, 0], ["Sn", "2b", 0, 0, 0.5], ["Se", "8i", 0.2431, 0.2431, 0.1328]], "relaxed_in": "HSEsol", "starting_structure": "a calculated one from the Materials Project"}, "values": {"electronic_permittivity": null, "static_permittivity": null, "refractive_index": null, "birefringence": null, "lowest_optical_vibration_at_Γ_in_cm⁻¹": null, "highest_vibration_at_Γ_without_the_longitudinal_shift_in_cm⁻¹": null, "highest_vibration_at_Γ_with_the_longitudinal_shift_in_cm⁻¹": null}, "notes_on_the_results": {"notes": ["Our DFT code calculated the response to a field and the vibrations at Γ by perturbation theory in HSEsol, for the relaxed crystal. The force constants come from a coarser k-mesh than usual, on which soft polar vibrations come out too soft.", "This tool's values are printed only as calculated, and are too unsure to count as results. The response to a field didn't converge with the k-points of our usual mesh, and no finer one was run. It has a soft vibration that may be polar, which may need a finer k-mesh than is used for a cell of this size.", "Electronic permittivity ε∞, with the ions held: 7.92 in the plane of a and b and 8.47 along c, with a mean of 8.11. Well below the gap and above the vibrations, the mean gives a refractive index of 2.847, and the birefringence is 0.095, with the higher index for a field along c.", "Born charges in e, as means over directions: Cu +0.95, Zn +2.16 (principal values +1.77, +2.35 and +2.35), Sn +2.92, Se −1.74 (principal values −2.42, −1.61 and −1.21).", "Static permittivity, with the ions free and the cell held: 10.6 in the plane of a and b and 10.0 along c, with a mean of 10.4. Of the 2.30 that the ions add to the mean, 0.89 comes from the vibration at 190 cm⁻¹ (kinetic energy 50% Se and 42% Cu), 0.37 from that at 232 cm⁻¹ (60% Se and 39% Sn) and 0.35 from that at 202 cm⁻¹ (61% Se, 28% Zn and 11% Cu). The lowest vibration that adds 0.1 or more is at 58 cm⁻¹ (37% Se, 34% Cu, 15% Zn and 14% Sn), and adds 0.13. The polar vibrations' mean frequency, weighted by what each adds and taken over inverse squares, is 157 cm⁻¹.", "Optical vibrations at Γ, without the longitudinal shift, in cm⁻¹: 58* (×2), 69, 81*, 89* (×2), 150*, 156* (×2), 175, 184, 190* (×2), 199, 202* (×2), 210, 226*, 232* (×2), 244*. Those marked * are infrared-active. The lowest one's kinetic energy is 37% Se, 34% Cu, 15% Zn and 14% Sn, and the highest one's 56% Se and 43% Sn. With the field that a long polar wave brings, the highest frequency in any direction is 256 cm⁻¹, and that vibration's kinetic energy is 47% Se, 42% Sn and 11% Zn."], "on_the_method": {"caveats": ["This tool's values are printed only as calculated, and are too unsure to count as results. The response to a field didn't converge with the k-points of our usual mesh, and no finer one was run. It has a soft vibration that may be polar, which may need a finer k-mesh than is used for a cell of this size.", "This is the stannite ordering. Neutron studies find the kesterite ordering, with Cu and Zn partly mixed."]}}, "run_times": {"this_calculation": ["Our DFT code, HSEsol DFPT Γ-point phonons with their ground state (8 atoms, 32 k-points): 7.5 min on 16 vCPUs (Intel Xeon).", "Our DFT code, HSEsol single point (8 atoms, 75 k-points): 31 s on 16 vCPUs (AMD EPYC).", "Our DFT code, HSEsol DFPT permittivity and Born charges with their ground state (8 atoms, 75 k-points): 6.8 min on 32 vCPUs (AMD EPYC).", "Together these used 5.8 vCPU-hours."]}}